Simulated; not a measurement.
{"formula": "Sr2ZnO3", "space_group": "Pnma", "property": "point defect", "of": {"defect": "Cl on O's site", "site": ["O", "4c", 0.0197, 0.25, 0.4]}, "method": {"name": "r²SCAN supercell at one k-point, searched from several starting structures in PBEsol, relaxed in VASP, given its energies by single points in our DFT code, corrected for its size, and set against HSE06's band edges", "program": "VASP 6.6.1 for the supercells' structures, with our DFT code for their energies, our DFT code for the band edges and the permittivity, and pydefect 0.10.1 for the correction", "known_error": "Twenty donors' levels were 0.15 eV from measured ones on average, but the seven deeper than 0.1 eV were 0.4 off and the worst 1.4; formation energies were 0.5 eV off for Schottky and Frenkel pairs, nearly all in halides, and a like calculation of neutral oxygen vacancies was 0.8 eV off. All those tests but the oxygen vacancies' had VASP's energies for the supercells, and not our DFT code's. The cells weren't relaxed again in our DFT code, which would usually change the energies only slightly."}, "notes": ["Charges from +1 to −1 were calculated, in a supercell of 96 atoms whose images lie 10.0 Å apart. There, at one mean-value k-point, away from Γ, VASP relaxed twelve defect structures with PBEsol, and then, with r²SCAN, the best at each charge that the defect held. A relaxation stops, often at its first step in the second functional, once it is predicted to gain under 4 meV more in the first or 8 meV in the second, and that gain is counted. One that runs out of steps may have up to 50 meV left. The size correction (after Kumagai and Oba) uses a static permittivity of 12.6 to 13.7 by axis. Of three sites it is on the one that is lowest at a charge of +1, by 0.09 and 0.26 eV in PBEsol. Its other charges were started only there, and on another site its levels may differ.", "The remaining notes are on the crystal's structure and ground state.", "The gap in r²SCAN is typically 20 to 30% too narrow, by our tests."], "caution": "Some of these results are doubtful; see the notes after them.", "values": {"host_band_gap_eV": 4.3, "stable_charges": [1, 0], "transition_levels": [{"charges": "+1/0", "above_valence_band_eV": 4.27, "below_conduction_band_eV": 0.03, "kind": "shallow donor"}], "formation_energy_with_fermi_level_at_valence_band_top_eV": {"+1": -1.23, "0": 3.04, "-1": 7.84}, "formation_energy_with_fermi_level_in_mid_gap_eV": 0.92, "growth_for_these_energies": {"favours_the_defect": "most", "chemical_potentials_from_elements_at_0_K_eV": {"Cl": -3.06, "O": -3.31}, "in_equilibrium_with": ["the phases into which the crystal would decompose, in its place", "solid SrO from the Materials Project", "solid SrZnO₂ from the Materials Project", "solid Sr₄Zn₅₁ from the Materials Project", "solid Sr₄OCl₆ from the Materials Project"]}}, "structure": {"cell": {"a": 7.222, "b": 3.485, "c": 13.917}, "sites": [["Sr", "4c", 0.0912, 0.25, 0.2175], ["Sr", "4c", 0.2196, 0.25, 0.9514], ["Zn", "4c", 0.1121, 0.25, 0.6248], ["O", "4c", 0.0197, 0.25, 0.4], ["O", "4c", 0.1655, 0.25, 0.7667], ["O", "4c", 0.363, 0.25, 0.5711]], "relaxed_in": "r²SCAN", "starting_structure": "a guess, made by putting other elements into another crystal's structure, and relaxing or resizing it with learned potentials"}, "ground_state": {"method": "r²SCAN", "program": "our DFT code", "energy_above_hull_meV_per_atom": 6, "magnetic_order": "none"}, "notes_on_the_results": {"notes": ["Aligned by the mean electrostatic potential, HSE06's valence-band top lies 0.79 eV below r²SCAN's, and its conduction-band bottom 0.22 eV above r²SCAN's, whose gap is 3.29 eV with the supercell's settings. Unless it is said below, a deep level stays put while those edges move, so its depth changes by that edge's shift.", "The formation energies and levels are from single points in our DFT code with r²SCAN, at the same k-point, on the structures that VASP relaxed: the perfect cell's and the defect's at charges of +1 and −1. The elements' energies are our DFT code's too, as the chemical potentials are. The structures, the spins, the orbitals that decide which states count and the band masses are VASP's. So are r²SCAN's own gap and band edges above.", "The level (+1/0) is shallow: no deeper state of its electron was found by a search that began in PBEsol, and a hydrogen-like model with a calculated band mass of 0.35 free-electron masses binds it by roughly 0.027 eV. No negative state was found to be stable in the gap (though the crossing (+1/−1) lies only 0.24 eV inside the conduction band).", "At a charge of +1, it has 2 Zn at 2.39 Å and 4 Sr at 2.86 to 2.98 Å, where O had 2 Zn at 2.02 Å and 4 Sr at 2.59 to 3.00 Å.", "At a charge of −1 it or the atoms near it can rearrange, but the best such structure that was found misses being stable by 0.51 eV where it comes nearest: it has 3 Zn at 2.38 to 3.14 Å and 5 Sr at 2.85 to 3.37 Å, where O had 3 Zn at 2.02 to 3.20 Å and 5 Sr at 2.59 to 3.50 Å, and one O atom has moved 1.1 Å off its site.", "These energies put the crystal 6 meV per atom above its competing phases of other formulas, which is within the functional's error, so it is taken as level with them, which narrows the chemical potentials' range or fixes them.", "At a charge of −1 the extra electrons spread widely from each of the search's usual starting structures that settled in PBEsol, whose conduction band lies too low. So three distorted starting structures were relaxed again at a k-point where that band lies 0.74 eV higher. The lowest structure that kept those electrons localised was relaxed in r²SCAN at the usual k-point, and kept them there too.", "Cl₂ and O₂ are taken as no richer than at 1000 K and 1 bar, and all else is at 0 K. With the Fermi level less than 1.23 eV above the valence-band top its energy is below zero, so it would form until it had pushed the Fermi level back.", "Only the nearest neighbours are listed, so longer bonds may be left out. HSE06 often makes so wide a gap too narrow, by a few tenths of an eV or, in the widest, by over 2 eV, so levels may lie further from one edge or both than is given, and one just inside the true gap may be missed. The edges' error also passes into the formation energies of charged states, and of those with a shallow or localised carrier."]}, "run_times": {"this_property": ["Our DFT code, r²SCAN single point, 4 runs: from 18 s (24 atoms, 30 k-points) to 46 s (96 atoms, 1 k-point) on 4 vCPUs, summing to 2.5 min.", "Our DFT code, HSE06 single point (24 atoms, 24 k-points): 64 s on 16 vCPUs (AMD EPYC).", "Our DFT code, r²SCAN single point with band energies (24 atoms, 72 k-points, bands at 4 k-points): 26 s on 4 vCPUs (AMD EPYC).", "Our DFT code, r²SCAN DFPT Γ-point phonons, permittivity and Born charges with their ground state (24 atoms, 30 k-points, further k-points of its own for the field's response): 78 s on 16 vCPUs (AMD EPYC).", "pydefect, finite-size charge corrections, 15 runs: 2 to 4 s each on 4 vCPUs (AMD EPYC), summing to 45 s.", "Its runs, timed or not, include those on the perfect crystal, and any on an element, but not those behind its hull of competing phases."]}}